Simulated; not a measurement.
{"material": "amorphous SiO₂/largely crystalline HfO₂ with an oxide layer of 75% Lu and 25% Sc", "family": "dipole layers between amorphous silica and largely crystalline hafnia", "design": {"dopant": "Sc", "codopant": "Lu", "share": 75}, "added_cations_1e14_per_cm2": {"Lu": 5.44, "Sc": 1.81}, "method": "Learned potentials made this structure. NEP89 quenched the two films, and PET-MAD relaxed them, and then, with every mass set to 25 u, melted the middle of the stack at 5000 K, held it at 3200 K for 4.5 ps, cooled it to 1400 K in 9 ps and then to 100 K, and relaxed it. r²SCAN at 500 eV (PAW, Γ point, dipole correction) then relaxed it for up to 12 steps, towards 0.12 eV/Å. Atoms tagged 0 stayed where the potentials put them, and those tagged 2 moved as one body. The undoped stacks' and crystalline oxides' values were calculated beforehand in the DFT code, with the same PAW files. A threshold shift is the vacuum step of a blank, which is the same stack with a layer of HfO₂, less this stack's.", "check_against_measurements": "This method missed its check: for six elements, differences between mean shifts were 0.32 V off, where 0.25 was allowed and predicting no change gives 0.44. That supports a large change's direction, and not its size. The other quantities are unchecked. No measured shift was compared for Lu. Measured with Sc alone, in other stacks: −0.05 V for a whole film of its oxide, with fixed charge taken out (Adachi et al., ECS Transactions 11(4), 157, 2007).", "limits": "There is no silicon channel, gate metal or fixed charge, and the layer was put at the interface by hand. The potentials have no explicit long-range electrostatics. PET-MAD's energies favour large dipoles more than r²SCAN's do, so it probably exaggerates differences between layers. The slab's free faces can set its gap. The melt's height is fixed by an assumed volume for each oxide, which the added thickness mostly repeats.", "note": "This is one small glass. Its step scatters from glass to glass by 0.6 to 1.2 V, depending on the layer, so only the mean of many is a prediction. A state's shares are as the DFT code divides it among the atoms, and another division would give other shares.", "zero_of_the_shifts": "The blank only adds HfO₂ to HfO₂, which should shift nothing, yet its vacuum step lies 0.26 ± 0.05 V from that of the stack with no layer, for an unknown cause. So the zero of these shifts is unsure by about that much, and those from the blank were mostly more negative than the measured ones. This layer's mean shift is negative from the blank and positive from the stack with no layer, so the calculation doesn't show which way it moves a threshold.", "threshold_shift_of_all_cells_V": {"mean": -0.256, "standard_error": 0.078, "cells": 124, "mean_from_the_stack_with_no_layer": 0.012}, "r2SCAN": {"vacuum_step_hafnia_less_silica_eV": -1.121, "slab_gap_eV": 4.208, "highest_filled_state_shares": {"O": 0.95, "Si": 0.0, "Hf": 0.04, "Lu": 0.0, "Sc": 0.01}, "lowest_empty_state_shares": {"O": 0.58, "Si": 0.07, "Hf": 0.06, "Lu": 0.23, "Sc": 0.06}, "threshold_shift_V": -0.472, "largest_force_left_eV_per_angstrom": 0.109, "dopants": {"Lu": {"effective_coordination_number": 4.95, "oxygen_bond_angstrom": 2.203, "share_of_its_oxygens_on_Si": 0.5, "share_of_its_oxygens_on_Hf": 0.5}, "Sc": {"effective_coordination_number": 5.29, "oxygen_bond_angstrom": 2.077, "share_of_its_oxygens_on_Si": 0.09, "share_of_its_oxygens_on_Hf": 0.73}}, "Si_O_Si_bridges": 41, "oxygens_on_one_Si": 14, "O_O_bonds": 0}, "structure_from_the_learned_potentials": {"cell_angstrom": [10.5, 10.5, 29.0], "elements": "O O O Si O Si O Si O O O Si Si O Si O Si O O Si O O O Si Si O O O Si Si O Si O Si O Si O Si O Si O O Si O Si O O O O Si O O O O O O O O O O Si O Si O Si O O O O O Si O O O O O Hf O Hf Hf Hf Hf O O O O Hf O O Hf O O Hf O O Hf O O Hf O O O Hf O O O O Hf O Hf Hf O O O Hf O Hf O Hf O Hf O O Hf O O O O O O O O O O Hf Hf O Hf O Hf O O Hf O Lu Lu O Lu O Sc O O O O O Lu O Lu Sc Lu O O O O", "tags": "00010110010111000001011011011100011010101001101101001010110000110101000111112111221121212222221222112111212122122211121211122221211211212212211211111111111111111111", "positions_angstrom": [[5.747, 2.725, 7.641], [1.735, 3.892, 5.672], [0.318, 4.396, 7.819], [6.426, 2.948, 9.142], [6.294, 5.914, 7.501], [4.994, 4.404, 11.33], [1.759, 4.219, 10.148], [0.259, 4.372, 6.191], [9.318, 0.576, 5.41], [1.253, 4.468, 12.763], [5.131, 6.697, 5.405], [1.556, 9.748, 14.384], [0.44, 4.849, 9.385], [1.817, 2.015, 11.819], [8.843, 1.992, 6.071], [10.344, 5.91, 5.788], [7.461, 5.685, 8.603], [9.013, 8.357, 6.05], [1.593, 8.544, 7.774], [5.864, 7.163, 10.805], [6.5, 4.325, 5.45], [5.331, 8.538, 10.068], [1.512, 8.352, 15.167], [5.953, 2.95, 6.052], [1.258, 8.112, 9.379], [9.211, 3.366, 16.44], [3.918, 0.04, 8.637], [9.727, 3.978, 10.196], [0.611, 4.576, 14.251], [4.077, 8.857, 9.048], [9.634, 3.344, 5.581], [9.035, 6.769, 6.252], [1.346, 0.962, 8.443], [2.025, 3.617, 11.62], [9.43, 8.86, 16.156], [6.416, 5.857, 5.872], [0.434, 9.15, 10.295], [2.049, 9.017, 6.292], [7.473, 2.074, 10.081], [10.226, 0.905, 8.474], [7.141, 6.532, 9.954], [4.352, 7.884, 7.744], [3.193, 3.701, 6.4], [0.677, 6.505, 9.455], [10.416, 2.376, 16.161], [0.735, 9.336, 5.434], [2.822, 8.252, 9.887], [0.665, 3.036, 14.852], [9.304, 1.963, 7.64], [9.267, 10.139, 15.108], [8.743, 6.346, 7.825], [9.842, 10.011, 7.747], [3.627, 3.78, 12.059], [4.4, 3.028, 5.487], [6.345, 7.454, 12.337], [3.531, 5.275, 6.881], [5.176, 3.39, 10.061], [6.197, 4.385, 12.369], [7.236, 1.981, 5.736], [2.794, 10.474, 6.399], [9.833, 9.723, 6.147], [7.792, 6.409, 5.297], [8.997, 2.506, 10.665], [7.862, 10.291, 14.419], [3.943, 6.858, 6.507], [9.869, 1.226, 9.985], [7.516, 4.09, 8.92], [9.78, 5.506, 14.223], [2.828, 7.73, 5.694], [3.059, 2.506, 7.522], [2.815, 0.906, 7.752], [9.344, 2.062, 12.147], [0.316, 10.195, 18.133], [5.859, 8.498, 16.226], [5.909, 5.53, 15.159], [2.178, 0.17, 19.757], [0.373, 5.569, 23.273], [8.961, 5.515, 19.738], [0.04, 6.982, 15.894], [0.381, 1.214, 19.503], [2.124, 8.234, 22.168], [7.372, 5.57, 23.273], [7.393, 10.368, 18.009], [9.378, 8.021, 19.953], [7.373, 6.822, 21.689], [5.57, 7.952, 20.042], [9.122, 8.233, 22.171], [5.528, 2.661, 20.086], [7.37, 4.098, 21.885], [5.619, 2.982, 22.175], [0.371, 9.348, 21.885], [9.12, 4.422, 23.7], [7.373, 0.318, 23.279], [7.37, 1.572, 21.697], [5.617, 0.132, 19.752], [0.372, 0.317, 23.279], [5.626, 9.67, 23.7], [2.122, 4.42, 23.702], [2.108, 3.872, 18.346], [2.071, 2.695, 19.966], [7.375, 9.351, 21.881], [9.215, 2.717, 19.729], [8.775, 4.199, 18.159], [5.376, 5.33, 19.831], [5.617, 1.614, 23.651], [10.444, 10.008, 13.918], [2.12, 6.862, 23.64], [9.066, 9.231, 18.367], [5.622, 6.865, 23.642], [3.871, 5.57, 23.271], [5.472, 3.878, 18.464], [3.868, 4.097, 21.882], [9.12, 9.669, 23.703], [9.123, 1.612, 23.651], [0.32, 6.43, 19.569], [0.654, 7.434, 17.777], [3.816, 6.633, 19.628], [2.119, 1.61, 23.653], [5.641, 9.1, 18.266], [5.619, 4.424, 23.697], [3.898, 1.178, 19.602], [2.215, 5.374, 19.708], [2.085, 7.899, 20.031], [2.12, 2.98, 22.177], [0.372, 6.821, 21.687], [3.872, 6.822, 21.687], [2.124, 9.668, 23.698], [2.216, 0.474, 15.269], [9.124, 6.863, 23.645], [3.989, 10.374, 17.775], [7.366, 7.832, 18.184], [0.372, 1.57, 21.695], [2.197, 10.075, 12.921], [3.958, 7.795, 18.047], [9.12, 2.982, 22.176], [7.052, 6.793, 16.369], [3.869, 1.571, 21.695], [5.625, 8.234, 22.168], [0.332, 4.77, 18.214], [3.874, 0.317, 23.278], [3.876, 9.35, 21.884], [9.096, 0.202, 19.855], [7.376, 1.298, 19.53], [0.372, 4.097, 21.885], [0.356, 0.316, 11.762], [3.3, 1.455, 13.413], [3.787, 4.899, 17.497], [3.849, 4.891, 15.373], [3.924, 2.456, 17.981], [3.962, 1.08, 16.14], [8.974, 6.135, 16.767], [1.602, 5.466, 15.271], [7.708, 7.432, 14.619], [7.134, 2.741, 18.123], [3.732, 2.854, 15.051], [6.241, 9.108, 14.226], [4.752, 5.94, 10.807], [2.153, 9.086, 18.222], [7.18, 6.488, 19.693], [7.385, 5.744, 13.44], [4.802, 0.302, 14.448], [0.894, 2.285, 17.527], [6.924, 5.225, 17.871], [9.789, 0.929, 15.913]]}, "structure_after_r2SCAN": {"cell_angstrom": [10.5, 10.5, 29.0], "elements": "O O O Si O Si O Si O O O Si Si O Si O Si O O Si O O O Si Si O O O Si Si O Si O Si O Si O Si O Si O O Si O Si O O O O Si O O O O O O O O O O Si O Si O Si O O O O O Si O O O O O Hf O Hf Hf Hf Hf O O O O Hf O O Hf O O Hf O O Hf O O Hf O O O Hf O O O O Hf O Hf Hf O O O Hf O Hf O Hf O Hf O O Hf O O O O O O O O O O Hf Hf O Hf O Hf O O Hf O Lu Lu O Lu O Sc O O O O O Lu O Lu Sc Lu O O O O", "tags": "00010110010111000001011011011100011010101001101101001010110000110101000111112111221121212222221222112111212122122211121211122221211211212212211211111111111111111111", "positions_angstrom": [[5.747, 2.725, 7.641], [1.735, 3.892, 5.672], [0.318, 4.396, 7.819], [6.425, 2.946, 9.136], [6.294, 5.914, 7.501], [4.974, 4.436, 11.216], [1.796, 4.238, 10.032], [0.259, 4.372, 6.191], [9.318, 0.576, 5.41], [1.213, 4.544, 12.582], [5.131, 6.697, 5.405], [1.56, 9.821, 14.278], [0.439, 4.869, 9.365], [1.836, 2.059, 11.682], [8.843, 1.992, 6.071], [10.344, 5.91, 5.788], [7.461, 5.685, 8.603], [9.013, 8.357, 6.05], [1.593, 8.544, 7.774], [5.838, 7.182, 10.723], [6.5, 4.325, 5.45], [5.34, 8.574, 10.013], [1.503, 8.506, 15.197], [5.953, 2.95, 6.052], [1.26, 8.111, 9.371], [9.0, 3.419, 16.127], [3.918, 0.04, 8.637], [9.732, 4.002, 10.179], [0.501, 4.65, 14.036], [4.064, 8.868, 9.026], [9.634, 3.344, 5.581], [9.035, 6.769, 6.252], [1.346, 0.962, 8.443], [2.031, 3.659, 11.512], [9.276, 8.94, 15.89], [6.416, 5.857, 5.872], [0.432, 9.161, 10.26], [2.049, 9.017, 6.292], [7.463, 2.086, 10.092], [10.226, 0.905, 8.474], [7.15, 6.549, 9.939], [4.352, 7.884, 7.744], [3.193, 3.701, 6.4], [0.662, 6.522, 9.451], [10.233, 2.451, 15.893], [0.735, 9.336, 5.434], [2.824, 8.254, 9.88], [0.565, 3.133, 14.655], [9.304, 1.963, 7.64], [9.18, 10.186, 14.815], [8.743, 6.346, 7.825], [9.842, 10.011, 7.747], [3.617, 3.868, 11.988], [4.4, 3.028, 5.487], [6.269, 7.477, 12.252], [3.531, 5.275, 6.881], [5.128, 3.373, 9.991], [6.234, 4.394, 12.171], [7.236, 1.981, 5.736], [2.794, 10.474, 6.399], [9.833, 9.723, 6.147], [7.792, 6.409, 5.297], [8.997, 2.533, 10.659], [7.84, 10.288, 14.004], [3.943, 6.858, 6.507], [9.847, 1.244, 9.967], [7.516, 4.09, 8.92], [9.643, 5.531, 13.942], [2.828, 7.73, 5.694], [3.059, 2.506, 7.522], [2.815, 0.906, 7.752], [9.374, 2.112, 12.135], [0.104, 10.242, 17.829], [5.719, 8.517, 15.941], [5.768, 5.596, 14.884], [1.981, 0.184, 19.42], [0.162, 5.586, 22.967], [8.75, 5.54, 19.444], [-0.202, 7.074, 15.635], [0.19, 1.234, 19.207], [1.913, 8.25, 21.862], [7.161, 5.587, 22.967], [7.191, 10.404, 17.709], [9.182, 8.047, 19.676], [7.163, 6.839, 21.383], [5.358, 7.972, 19.738], [8.911, 8.25, 21.865], [5.325, 2.681, 19.78], [7.16, 4.115, 21.579], [5.409, 2.999, 21.869], [0.161, 9.365, 21.579], [8.91, 4.439, 23.394], [7.163, 0.334, 22.973], [7.159, 1.588, 21.391], [5.423, 0.146, 19.471], [0.162, 0.333, 22.973], [5.416, 9.687, 23.394], [1.912, 4.436, 23.396], [1.91, 3.906, 18.061], [1.87, 2.714, 19.667], [7.164, 9.368, 21.576], [9.0, 2.738, 19.432], [8.581, 4.217, 17.877], [5.159, 5.352, 19.533], [5.406, 1.631, 23.345], [10.452, 9.992, 13.74], [1.91, 6.879, 23.334], [8.872, 9.27, 18.111], [5.411, 6.882, 23.337], [3.66, 5.586, 22.965], [5.27, 3.91, 18.174], [3.658, 4.113, 21.577], [8.909, 9.685, 23.397], [8.913, 1.629, 23.345], [0.116, 6.45, 19.28], [0.401, 7.474, 17.508], [3.603, 6.676, 19.324], [1.909, 1.626, 23.348], [5.45, 9.123, 17.985], [5.409, 4.441, 23.391], [3.696, 1.185, 19.316], [2.024, 5.395, 19.404], [1.887, 7.927, 19.705], [1.909, 2.996, 21.872], [0.161, 6.838, 21.382], [3.662, 6.839, 21.381], [1.914, 9.684, 23.392], [2.167, 0.625, 15.069], [8.914, 6.88, 23.339], [3.826, 10.396, 17.489], [7.188, 7.863, 17.922], [0.161, 1.586, 21.39], [2.231, 10.073, 12.806], [3.782, 7.809, 17.722], [8.909, 2.998, 21.87], [6.887, 6.822, 16.136], [3.658, 1.587, 21.39], [5.414, 8.25, 21.862], [0.132, 4.789, 17.945], [3.664, 0.334, 22.972], [3.666, 9.366, 21.578], [8.889, 0.228, 19.57], [7.17, 1.326, 19.23], [0.161, 4.113, 21.58], [0.388, 0.334, 11.688], [3.376, 1.48, 13.199], [3.601, 4.915, 17.188], [3.708, 4.956, 15.079], [3.728, 2.473, 17.694], [3.916, 1.173, 15.946], [8.82, 6.145, 16.527], [1.44, 5.593, 15.033], [7.704, 7.452, 14.446], [6.922, 2.765, 17.818], [3.701, 2.912, 14.799], [6.178, 9.119, 13.963], [4.722, 5.965, 10.675], [1.949, 9.102, 17.835], [6.966, 6.494, 19.409], [7.393, 5.74, 13.289], [4.801, 0.343, 14.266], [0.67, 2.328, 17.269], [6.73, 5.254, 17.588], [9.635, 1.006, 15.588]]}, "run_times": ["melt and quench of 2 cells with the learned potential PET-MAD, 64 runs (164 atoms): 2,024 to 5,140 s each on 4 vCPUs (AMD EPYC, Intel Xeon).", "r²SCAN relaxation, 128 runs (164 atoms): 130 to 1,020 s each on 16 vCPUs (AMD EPYC, Intel Xeon).", "HSE06 single point, 4 runs (164 atoms): 425 to 596 s each on 16 vCPUs (AMD EPYC)."]}